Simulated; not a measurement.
{"formula": "NiAlF5", "space_group": "Immm", "property": "altermagnetism and spin splitting", "method": {"name": "r²SCAN+U (U = 2.4 eV on Ni)", "program": "dft", "known_error": "Its classing of a given order agreed with a second analysis for all 137 antiferromagnets in our tests, so it is as sure as the calculated order and structure."}, "notes": ["The remaining notes are on the crystal's structure and ground state.", "In our tests on five chlorides and bromides, the gap in r²SCAN with a U was up to 1.5 eV too narrow. We have tested no fluoride, whose gap may be several eV too narrow.", "r²SCAN+U can choose the wrong magnetic order, or give one to a crystal that really has none."], "values": {"is_altermagnet": false, "largest_spin_moment_within_a_sphere_μB": 1.75}, "structure": {"cell": {"a": 3.498, "b": 6.135, "c": 7.398}, "sites": [["Ni", "2a", 0, 0, 0], ["Al", "2c", 0.5, 0.5, 0], ["F", "2d", 0.5, 0, 0.5], ["F", "4h", 0, 0.2984, 0.5], ["F", "4i", 0, 0, 0.259]], "relaxed_in": "r²SCAN+U (U = 2.4 eV on Ni)", "starting_structure": "a calculated one from the Materials Project"}, "ground_state": {"method": "r²SCAN+U", "program": "dft", "energy_above_hull_meV_per_atom": 67, "magnetic_order": "antiferromagnetic"}, "notes_on_the_results": {"notes": ["In the calculated order, spins are opposed in all of the Ni–Ni pairs at 3.50 Å. The real crystal's pattern can be another.", "It isn't an altermagnet, since a translation takes one spin's atoms to the other's, which makes the two spins' bands the same at every k-point. None of the orders that were searched is one."]}}